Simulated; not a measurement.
{"formula": "La2Ag2Zn3", "space_group": "C2/m", "property": "optical response and colour of a metal", "method": {"name": "r²SCAN", "program": "dft", "known_error": "In our tests on 21 metals, its reflectance near 633 nm missed the measured one by 4 percentage points in the median, but by 19 to 28 in copper, TiN and AuAl₂, and in an earlier test by 38 in VN."}, "notes": ["The spectrum is that of independent particles, without local fields or spin–orbit coupling. The free electrons' damping isn't calculated, but taken as 0.1 eV. The transitions between bands are smeared by 0.1 eV, and their lifetimes, which would smooth peaks and dips, are left out.", "A reflectance is a flat surface's at normal incidence, and the colour is that of its mirror reflection in daylight. They and ε are means over polarisations. The film is free-standing and has that mean ε, and the sunlight is AM1.5G. The sphere is far smaller than the wavelength, and a value for a range is a mean over photon energy.", "r²SCAN puts the filled d bands of Ag too high, so any transitions from them begin too low, in a true metal by some tenths of an eV. r²SCAN misplaces the f levels of La, so the transitions from or to them are unreliable.", "The lowest plasmon is taken as the first energy at which ε₁ rises through zero with an ε₂ under 2, or under 5 if that zero is sharp. The strongest peak of energy loss can lie far higher. Over 8 eV ε₁ often grazes zero, so the plasmon can be many eV wide, and another zero could have counted. Its energy hasn't been tested against measurement."], "structure": {"cell": {"a": 10.478, "b": 4.691, "c": 6.754, "beta": 112.81}, "sites": [["La", "4i", 0.3485, 0, 0.2307], ["Ag", "4i", 0.3497, 0, 0.7429], ["Zn", "2a", 0, 0, 0], ["Zn", "4i", 0.088, 0, 0.4083]], "relaxed_in": "r²SCAN", "starting_structure": "a calculated one from the Alexandria database"}, "values": {"unscreened_plasma_energy_of_free_electrons_eV": 3.68, "least_unscreened_plasma_energy_over_polarisations_eV": 3.41, "polarisation_of_plasmon_and_onset": "in the direction in which the crystal conducts best", "lowest_plasmon_eV": 11.14, "interband_onset_eV": null, "reflectance_percent": {"450 nm": 59, "550 nm": 61, "633 nm": 64, "650 nm": 65}, "permittivity_at_633_nm": {"ε1": -10, "ε2": 15}, "interband_ε2": {"0.5 eV": 92, "0.75 eV": 76, "1 eV": 54, "1.25 eV": 34, "1.5 eV": 27, "2 eV": 14, "3 eV": 7.4, "5 eV": 5.6}, "plasmonic_quality_−ε1/ε2_at_633_nm": 0.68, "colour_CIELAB": {"L*": 82, "a*": 1, "b*": 2, "C*": 2}, "sunlight_absorbed_by_an_opaque_piece_percent": 33, "daylight_through_a_10_nm_film_percent": 29, "width_of_hyperbolic_range_eV": 0.0, "absorption_of_a_small_sphere_in_water_um2_per_um3": {"400 to 700 nm": 22, "700 to 1350 nm": 4.2}, "mean_interband_ε2_from_800_to_2500_nm": 54}, "ground_state": {"method": "r²SCAN", "program": "dft", "energy_above_hull_meV_per_atom": 38, "magnetic_order": "none"}, "notes_on_the_results": {"notes": ["The free electrons' plasma energy is 3.68 eV (3.8 at 3° from c, 3.8 along b and 3.4 nearly perpendicular to the bc plane). The plasmon is given for light polarised in the direction in which the crystal conducts best. With the transitions between bands, the lowest plasmon lies at 11.14 eV, where that polarisation's ε₁ rises through zero and ε₂, with the free electrons' part, is 0.75.", "For light polarised in the direction in which the crystal conducts best, the ε₂ of the transitions between bands is already over 1 at 0.3 eV, the lowest energy that is looked at, so no onset is given. A clear window, in which it stays under 1 just above the plasmon, is looked for only where the plasmon lies under 5 eV.", "At 633 nm, by axis, ε is −18 + 18i at 54° from a, −8.6 + 14i along b and −4.1 + 13i at 32° from c. Depending on the polarisation, the reflectance runs from 54 to 74%, a contrast of 20 points.", "The absorption of a small sphere of it in water has no strong, clear peak between 0.5 and 5 eV, but rises to 85 μm² per μm³ by 5 eV. The sphere's plasmon needs ε₁ near −3.5 and a small ε₂.", "From 3.52 eV to 3.96 eV, ε₁ is negative for one polarisation and positive for another, and that is the widest of several such stretches. But to count as hyperbolic it has to be larger in size than ε₂ in both, and no such range is 0.05 eV wide. Within that stretch it comes nearest at 3.84 eV, where ε is −4.3 + 5.8i at 37° from a and 0.92 + 7.4i along b."]}, "run_times": {"this_property": ["r²SCAN single point with independent-particle optics (7 atoms, 480 k-points, 240-point k-mesh for the optics, 117 bands, k·p interpolation between the k-points): 1.8 min on 4 vCPUs (AMD EPYC)."]}}